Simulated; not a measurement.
{"reaction": "[TiO(OH)₄]²⁻ + C₉H₇NO ⇌ [TiO(C₉H₆NO)(OH)₃]²⁻ + H₂O", "what": "Exchange of hydroxide, oxide or water for C₉H₇NO, to give Ti(IV) with 1 × 8-hydroxyquinolinate, at a net charge of −2", "ligand": {"name": "8-hydroxyquinolinate", "as_a_neutral_molecule": "C₉H₇NO", "SMILES_without_its_movable_protons,_and_with_its_donors_numbered": "[O-:1]c1cccc2ccc[n:2]c12"}, "about": "An equilibrium in water at 25 °C and infinite dilution, of the sort that decides what wet etches, cleans and polishes dissolve and keep in solution. A complex here has one central atom, and is given in its lowest form found, with whatever number of bound waters that has. Ions and ligands are crossed to fill series, so many of these species would really precipitate, polymerise or react further, or form too slowly to be seen, and none of that is considered.", "series": ["Exchange of hydroxide, oxide or water for C₉H₇NO, to give M(IV) with 1 × 8-hydroxyquinolinate, at a net charge of −2", "Exchange of hydroxide, oxide or water for L, with a charge of 0, to give Ti(IV) with 1 × L, at a net charge of −2", "Exchange of hydroxide, oxide or water for C₉H₇NO, to give Ti(IV) with n × 8-hydroxyquinolinate, at a net charge of −2", "Exchange of hydroxide, oxide or water for C₉H₇NO, to give Ti(IV) with 1 × 8-hydroxyquinolinate, at a net charge of q"], "method": {"solvent": "There are two models of the water, both inside a continuum. The fuller one gives each solute 12 explicit outer waters, beyond any that are bound to its centre. The other has no outer waters. The continuum has no hydrogen bonds, and hydrates small or highly charged ions too weakly, so without outer waters a reaction that neutralises charge is often too favourable by many powers of ten.", "structures": "The learned potential OrbMol-v2, with a cheap continuum and corrections from DFT, searched the number of bound waters, the donors, the protons' places, the shape and the conformation. The lowest forms were then relaxed in B3LYP-D4 by PySCF, in C-PCM water with SMD's radii, with def2-SVP on H to F, def2-TZVP on heavier atoms (less the main groups' f functions), and diffuse functions on N, chalcogens and halogens. They were ranked by their free energy in ωB97M-V, the main method, less 8 kJ/mol for each bound water, which is our estimate of its gain from outer waters. The lowest was given outer waters, as were any close second and any likely form with one or two more bound waters, which may last only among outer ones. The lowest of those was then taken, by that method and the potential's vibrations, or by DFT's own where those were in doubt. It's used in every method. The model with no outer waters uses the form from which that cluster was begun, which needn't be its own lowest. Except under its clusters, a species is described below as it is with no outer waters.", "outer_waters": "The learned potential searched about 250 arrangements of the outer waters on that form, and B3LYP-D4 relaxed the whole of the likeliest cluster in which the solute keeps its protons and ligands. Its vibrations are from one-sided differences of DFT's forces, less the potential's estimate of their anharmonic error. A solute X has the chemical potential of X(H₂O)₁₂, less that of (H₂O)₁₂ at a twelfth of the liquid's concentration. One minimum so stands for the liquid's many arrangements. Bound waters may come off as it relaxes, which leaves more than 12 outer ones, and those further ones are subtracted at water's own chemical potential. The solute's conformation isn't searched again among the waters, so it may keep an inner hydrogen bond that they would really open. A free ligand, or an ion with only water's ligands, usually has the mean of two or three independent searches. Any CCSD(T) value with outer waters is ωB97M-V's, plus what CCSD(T) changes in the reaction without them, in which each proton is for this counted as H₃O⁺ less H₂O. There is none if a species has another form among the waters.", "free_energies": "All methods share the terms for nuclear motion: a rigid rotor with B3LYP-D4's unscaled harmonic vibrations, from differences of its forces, with Grimme's free-rotor entropy for modes under about 100 cm⁻¹. Small imaginary wavenumbers, which waters' nearly free turns often give, count as real. The terms include the spin's multiplicity and the symmetry number, which for a complex and its clusters is that of its donors on the nearest ideal polyhedron, halved if it's chiral and its ligand isn't. A linear complex has the whole molecule's, if that is larger. Other forms, conformers and orbital degeneracy aren't counted. Solutes are at 1 mol/L, and water is the pure liquid.", "stand_ins": "So it searched again, with a closed-shell element standing in for the centre, for the forms and outer waters of [TiO(OH)₄]²⁻, and for the forms and outer waters of [TiO(C₉H₆NO)(OH)₃]²⁻. DFT relaxed both results with the real element, and the second was taken if it was clearly lower or a new form.", "energies": "Final energies are single points by PySCF, in the def2-TZVPD basis with density fitting, in SMD's continuum of water at 25 °C, with SMD18's radii for Br and I and at least 2 Å for each metal. Elements past Kr have def2's scalar-relativistic core potentials, and there is no other relativity, no spin–orbit coupling and no counterpoise correction. The second continuum is C-PCM, with 1.2 times the van der Waals radii (1.32 Å for H, and at least 2.4 Å for metals) and no surface tensions. The values in a vacuum are on the same structures. There most ions with two or more negative charges don't bind their last electrons, which only the basis holds in.", "water": "With outer waters, a water molecule's chemical potential is the step from (H₂O)₁₂ to (H₂O)₁₃, by the means of about 16 searches of each. Without them, it's that of one molecule in the continuum, at 55.34 mol/L.", "properties": "Charges, spins and Wiberg's bond orders are of ωB97M-V's orbitals in SMD, in intrinsic atomic orbitals that are built on the free atoms' Hartree–Fock orbitals. The frontier levels are that calculation's too, where the lowest empty one is often a diffuse state, and the dipole is about the centre of mass.", "tests": "Of 464 species that were searched again with twice the starts, 13 came out over 14 kJ/mol lower with outer waters, which is 2.5 powers of ten in a constant, and 13 as much higher. The largest fall was 25 kJ/mol. Of 925 searches of outer waters on ions that had several, 1 ended over 25 kJ/mol above their middle one, or the lower of two. Such a stray is left out, but wouldn't be noticed in a complex with a ligand, which nearly always has only one. In 189 reactions with no outer waters, ωB97M-V/def2-QZVPPD was 2.9 kJ/mol from the main method on average (4.2% of their free energies' mean size). In 189 reactions with no outer waters, ωB97M-V by Psi4 was 0.9 kJ/mol from the main method on average (1.3% of their free energies' mean size).", "runs": "The runs below include those on rival forms, whose warnings needn't apply to the forms that are used."}, "results": [{"model": "with 12 outer waters", "equation": "[TiO(OH)₄]²⁻ + C₉H₇NO ⇌ [TiO(C₉H₆NO)(OH)₃]²⁻ + H₂O", "known_error": "We found too few measured constants of this sort to check it. As a rough guide, this is the check of our binding constants. Against 553 binding constants that were measured, or follow from measured constants, ωB97M-V's values with 12 outer waters were 2.5 powers of ten off on average (50% of their mean size), with a mean error of +1.8.", "scatter": "Independent searches of one solute's outer waters scatter by about 6 kJ/mol, which here is a standard deviation of about 1.4 in the value.", "log₁₀ K of exchange": {"ωB97M-V": 8.3, "PBE0-D3(BJ)": 7.6, "r²SCAN-D4": 7.9}, "agreement": "The 3 methods agree in sign, and span 0.7, or 8% of ωB97M-V's value. They share the structures and the model of the water, whose errors aren't in that spread."}, {"model": "with no outer waters", "equation": "[TiO(OH)₄]²⁻ + C₉H₇NO ⇌ [TiO(C₉H₆NO)(OH)₃]²⁻ + H₂O", "known_error": "We found too few measured constants of this sort to check it. As a rough guide, this is the check of our binding constants. Against 553 binding constants that were measured, or follow from measured constants, ωB97M-V's values with no outer waters were 9.3 powers of ten off on average (185% of their mean size), with a mean error of +9.3.", "log₁₀ K of exchange": {"ωB97M-V": 4.4, "PBE0-D3(BJ)": 4.5, "r²SCAN-D4": 5.5, "LC-ωPBE-D3(BJ)": 4.5}, "agreement": "The 4 methods agree in sign, and span 1.1, or 25% of ωB97M-V's value. They share the structures and the model of the water, whose errors aren't in that spread.", "in_another_continuum": {"ωB97M-V in C-PCM": 5.1}}], "free_energy's_parts_kJ_per_mol": {"ωB97M-V energy in a vacuum": -97.1, "ωB97M-V SMD solvation": 52.0, "B3LYP-D4 nuclear motion, with spin and symmetry": 20.3, "total with no outer waters": -24.9, "ωB97M-V change to the model with outer waters": -22.7, "total with 12 outer waters": -47.6}, "species": [{"species": "[TiO(OH)₄]²⁻", "spin": "singlet", "coordination_number": 5, "shape": "distorted square pyramidal", "bonds_to_the_centre": [{"donor": "O", "B3LYP-D4_lengths_Å": [1.699], "ωB97M-V_bond_orders": [1.61]}, {"donor": "OH", "B3LYP-D4_lengths_Å": [1.986, 1.986, 1.986, 1.987], "ωB97M-V_bond_orders": [0.59, 0.59, 0.59, 0.59]}], "ωB97M-V_charges_e": {"Ti": 1.4, "OH, on average": -0.62, "O": -0.92}, "most_positive_proton": {"on": "O", "ωB97M-V_charge_e": 0.368, "B3LYP-D4_bond_length_Å": 0.968}, "ωB97M-V_levels_eV": {"highest filled": -9.568, "lowest empty": 0.931}, "ωB97M-V_dipole_D": 0.62, "ωB97M-V_SMD_solvation_energy_kJ_per_mol": -952.8, "B3LYP-D4_zero_point_energy_kJ_per_mol": 137.0, "symmetry_number": 4, "searched": {"relaxations by the learned potential": 528, "constitutions ranked by DFT": 25, "forms that DFT began to relax": 16}, "other_forms": [{"form": "[Ti(OH)₆]²⁻", "spin": "singlet", "shape": "octahedral", "donors": {"OH": 6}, "free_energy_above_it_with_no_outer_waters_kJ_per_mol": {"ωB97M-V": 21.9, "PBE0-D3(BJ)": 25.0, "r²SCAN-D4": 15.3, "LC-ωPBE-D3(BJ)": 30.5}}, {"form": "[TiO₂(OH)₂]²⁻", "spin": "singlet", "shape": "tetrahedral", "donors": {"OH": 2, "O": 2}, "free_energy_above_it_with_no_outer_waters_kJ_per_mol": {"ωB97M-V": 20.9, "PBE0-D3(BJ)": 13.7, "r²SCAN-D4": 19.2, "LC-ωPBE-D3(BJ)": 15.7}}], "forms_compared_with_outer_waters": {"about": "Each is from its own search, and as DFT left it. Their free energies are by ωB97M-V and the learned potential's vibrations, and are unsure by about 10 kJ/mol. ", "forms": [{"form": "[TiO(OH)₄]²⁻", "spin": "singlet", "shape": "square pyramidal", "donors": {"OH": 4, "O": 1}, "free_energy_kJ_per_mol": 0}, {"form": "[Ti(OH)₆]²⁻", "spin": "singlet", "shape": "octahedral", "donors": {"OH": 6}, "free_energy_kJ_per_mol": 19}]}, "its_clusters_with_outer_waters": [{"hydrogen_bonds_given_to_the_outer_waters": 1, "hydrogen_bonds_taken_from_them": 8, "ωB97M-V_charge_on_them_e": -0.67, "B3LYP-D4_bonds_to_the_centre_Å": {"O": [1.688], "OH": [1.976, 1.983, 1.992, 2.008]}, "ωB97M-V_chemical_potential_less_that_with_no_outer_waters_kJ_per_mol": -42.1}, {"hydrogen_bonds_given_to_the_outer_waters": 4, "hydrogen_bonds_taken_from_them": 10, "ωB97M-V_charge_on_them_e": -0.76, "B3LYP-D4_bonds_to_the_centre_Å": {"O": [1.701], "OH": [1.979, 1.98, 1.982, 1.982]}, "ωB97M-V_chemical_potential_less_that_with_no_outer_waters_kJ_per_mol": -54.4}]}, {"species": "C₉H₇NO", "spin": "singlet", "the_ligands'_movable_protons_are_on": {"phenolic O": 1}, "most_positive_proton": {"on": "O", "ωB97M-V_charge_e": 0.407, "B3LYP-D4_bond_length_Å": 0.98}, "ωB97M-V_most_negative_donor's_charge_e": -0.56, "ωB97M-V_levels_eV": {"highest filled": -8.234, "lowest empty": 0.318}, "ωB97M-V_dipole_D": 4.21, "ωB97M-V_SMD_solvation_energy_kJ_per_mol": -22.0, "B3LYP-D4_zero_point_energy_kJ_per_mol": 367.7, "symmetry_number": 1, "searched": {"relaxations by the learned potential": 132, "constitutions ranked by DFT": 2, "forms that DFT began to relax": 4}, "its_clusters_with_outer_waters": [{"hydrogen_bonds_given_to_the_outer_waters": 1, "hydrogen_bonds_taken_from_them": 3, "ωB97M-V_charge_on_them_e": -0.1, "ωB97M-V_chemical_potential_less_that_with_no_outer_waters_kJ_per_mol": 27.9}, {"hydrogen_bonds_given_to_the_outer_waters": 1, "hydrogen_bonds_taken_from_them": 4, "ωB97M-V_charge_on_them_e": -0.1, "ωB97M-V_chemical_potential_less_that_with_no_outer_waters_kJ_per_mol": 25.1}, {"hydrogen_bonds_given_to_the_outer_waters": 1, "hydrogen_bonds_taken_from_them": 3, "ωB97M-V_charge_on_them_e": -0.1, "ωB97M-V_chemical_potential_less_that_with_no_outer_waters_kJ_per_mol": 20.0}]}, {"species": "[TiO(C₉H₆NO)(OH)₃]²⁻", "spin": "singlet", "coordination_number": 6, "shape": "distorted octahedral", "opposite_each_other": ["O and phenolic O of C₉H₆NO", "OH and OH", "OH and ring N of C₉H₆NO"], "bonds_to_the_centre": [{"donor": "phenolic O of C₉H₆NO", "B3LYP-D4_lengths_Å": [2.276], "ωB97M-V_bond_orders": [0.23]}, {"donor": "ring N of C₉H₆NO", "B3LYP-D4_lengths_Å": [2.312], "ωB97M-V_bond_orders": [0.27]}, {"donor": "O", "B3LYP-D4_lengths_Å": [1.701], "ωB97M-V_bond_orders": [1.66]}, {"donor": "OH", "B3LYP-D4_lengths_Å": [1.976, 1.979, 1.986], "ωB97M-V_bond_orders": [0.62, 0.64, 0.62]}], "ωB97M-V_charges_e": {"Ti": 1.33, "C₉H₆NO": -0.65, "OH, on average": -0.6, "O": -0.87}, "most_positive_proton": {"on": "O", "ωB97M-V_charge_e": 0.369, "B3LYP-D4_bond_length_Å": 0.967}, "ωB97M-V_levels_eV": {"highest filled": -7.359, "lowest empty": 0.45}, "ωB97M-V_dipole_D": 22.94, "ωB97M-V_SMD_solvation_energy_kJ_per_mol": -892.0, "B3LYP-D4_zero_point_energy_kJ_per_mol": 445.6, "symmetry_number": 1, "searched": {"relaxations by the learned potential": 352, "constitutions ranked by DFT": 40, "forms that DFT began to relax": 18}, "B3LYP-D4_harmonic_wavenumbers_cm⁻¹": "43 72 110 124 138 150 162 180 191 214 225 238 272 284 285 326 351 371 434 458 462 482 487 499 505 568 591 610 611 616 620 670 743 766 811 812 847 862 891 918 971 1004 1023 1058 1077 1118 1140 1178 1241 1244 1330 1353 1411 1422 1445 1492 1540 1614 1629 1652 3167 3182 3185 3194 3194 3212 3809 3810 3816", "B3LYP-D4_atoms_Å": "Ti 0.000 0.000 0.000; O -1.198 0.519 -1.865; C -0.635 1.288 -2.754; C -1.240 1.692 -3.955; C -0.568 2.529 -4.871; C 0.715 2.995 -4.638; C 1.377 2.618 -3.440; C 2.692 3.036 -3.099; C 3.259 2.620 -1.912; C 2.515 1.780 -1.052; N 1.290 1.374 -1.340; C 0.707 1.771 -2.505; H -2.253 1.344 -4.172; H -1.084 2.815 -5.793; H 1.227 3.642 -5.353; H 3.241 3.685 -3.786; H 4.267 2.925 -1.625; H 2.939 1.435 -0.105; O 0.624 -1.490 -1.156; O -1.525 -1.064 0.668; O 1.220 -0.131 1.178; O -0.851 1.655 0.672; H 0.094 -1.548 -1.964; H -1.403 -2.017 0.552; H -1.534 1.969 0.063", "its_clusters_with_outer_waters": [{"hydrogen_bonds_given_to_the_outer_waters": 1, "hydrogen_bonds_taken_from_them": 9, "ωB97M-V_charge_on_them_e": -0.75, "B3LYP-D4_bonds_to_the_centre_Å": {"phenolic O of C₉H₆NO": [2.242], "ring N of C₉H₆NO": [2.264], "O": [1.71], "OH": [1.968, 1.977, 1.99]}, "ωB97M-V_chemical_potential_less_that_with_no_outer_waters_kJ_per_mol": -55.7}], "the_first_cluster's_B3LYP-D4_atoms_Å": "Ti 0.000 0.000 0.000; O -1.097 1.152 -1.580; C -0.371 1.835 -2.444; C -0.891 2.525 -3.540; C -0.044 3.253 -4.407; C 1.324 3.316 -4.208; C 1.898 2.628 -3.106; C 3.286 2.629 -2.804; C 3.749 1.932 -1.708; C 2.831 1.219 -0.904; N 1.533 1.198 -1.159; C 1.049 1.887 -2.232; H -1.969 2.498 -3.719; H -0.490 3.780 -5.254; H 1.971 3.883 -4.880; H 3.972 3.186 -3.448; H 4.809 1.916 -1.450; H 3.170 0.654 -0.035; O 0.089 -1.335 -1.443; O -1.706 -0.784 0.661; O 1.222 -0.677 0.986; O -0.348 1.605 1.101; H -0.486 -1.121 -2.191; H -1.902 -1.626 0.226; H -1.068 2.175 0.779; O -0.235 -2.666 4.224; H -0.215 -2.830 5.179; H 0.407 -1.922 4.076; O -2.312 -1.077 3.253; H -1.684 -1.721 3.652; H -2.053 -1.010 2.290; O 1.345 -0.512 3.658; H 1.355 -0.580 2.664; H 0.661 0.177 3.820; O -3.529 0.108 -2.264; H -3.967 0.153 -1.395; H -2.634 0.490 -2.082; O 3.450 -2.023 0.511; H 2.609 -1.524 0.736; H 3.350 -2.888 0.934; O -4.069 0.501 0.608; H -4.492 0.285 1.466; H -3.188 0.035 0.645; O -0.840 1.271 3.728; H -0.664 1.446 2.763; H -1.449 0.500 3.697; O 2.444 -4.650 -3.131; H 3.176 -4.712 -3.761; H 2.495 -3.724 -2.776; O -2.752 2.833 -0.184; H -2.203 2.296 -0.803; H -3.341 2.150 0.207; O 2.547 -2.114 -2.147; H 1.615 -1.817 -1.938; H 2.977 -2.131 -1.263; O 1.794 3.076 1.778; H 1.600 3.378 2.677; H 0.998 2.536 1.518; O -4.933 -0.341 3.178; H -4.011 -0.660 3.334; H -5.052 0.392 3.801"}], "run_times": ["a search by a learned potential (OrbMol-v2, with a cheap continuum), with single points by B3LYP-D4 in C-PCM water in PySCF, 3 runs (3 to 18 atoms): 18 to 167 s each on 8 vCPUs (AMD EPYC).", "relaxation of the likeliest forms by B3LYP-D4 in C-PCM water, in PySCF, 5 runs (13 to 18 atoms): 86 to 317 s each on 8 vCPUs (AMD EPYC).", "a search by a learned potential (OrbMol-v2, with a cheap continuum), with single points and forces by B3LYP-D4 in C-PCM water in PySCF, 2 runs (16 to 31 atoms): 226 to 1,374 s each on 8 vCPUs (AMD EPYC).", "a search by a learned potential (OrbMol-v2, with a cheap continuum and a closed-shell stand-in for the centre), with single points by B3LYP-D4 in C-PCM water in PySCF (13 atoms): 100 s on 8 vCPUs (Intel Xeon).", "a search by a learned potential (OrbMol-v2, with a cheap continuum and a closed-shell stand-in for the centre), with single points and forces by B3LYP-D4 in C-PCM water in PySCF, 2 runs (16 to 31 atoms): 218 to 2,120 s each on 8 vCPUs (AMD EPYC, Intel Xeon).", "relaxation of the likeliest forms by B3LYP-D4 in C-PCM water, in PySCF (3 atoms): 17 s on 4 vCPUs (AMD EPYC).", "vibrations by B3LYP-D4 in C-PCM water, in PySCF, 3 runs (3 to 10 atoms): 5 to 198 s each on 4 vCPUs (AMD EPYC).", "def2-TZVPD single points in PySCF, in four functionals in SMD water, and in ωB97M-V also in C-PCM and a vacuum, 7 runs (3 to 18 atoms): 11 to 536 s each on 4 vCPUs (AMD EPYC).", "vibrations by B3LYP-D4 in C-PCM water, in PySCF, 3 runs (13 to 25 atoms): 153 to 1,282 s each on 16 vCPUs (AMD EPYC).", "a search for forms with more bound waters by a learned potential (OrbMol-v2, with a cheap continuum), with single points by B3LYP-D4 in C-PCM water in PySCF, 2 runs (16 to 28 atoms): 36 to 141 s each on 8 vCPUs (AMD EPYC, Intel Xeon).", "a search of outer waters by a learned potential (OrbMol-v2, with a cheap continuum), 8 runs (46 to 61 atoms): 805 to 1,481 s each on 32 vCPUs (AMD EPYC, Intel Xeon).", "relaxation with outer waters by B3LYP-D4 in C-PCM water, in PySCF, 11 runs (46 to 54 atoms): 560 to 1,557 s each on 16 vCPUs (AMD EPYC).", "a search of outer waters by a learned potential (OrbMol-v2, with a cheap continuum), with a closed-shell stand-in for the centre, 5 runs (46 to 61 atoms): 797 to 1,862 s each on 32 vCPUs (AMD EPYC, Intel Xeon).", "def2-TZVPD single points in PySCF, in three functionals in SMD water, 4 runs (46 to 49 atoms): 683 to 1,039 s each on 16 vCPUs (AMD EPYC).", "vibrations with outer waters by B3LYP-D4 in C-PCM water, in PySCF, 13 runs (46 to 61 atoms): 971 to 4,434 s each on 32 vCPUs (AMD EPYC, Intel Xeon).", "def2-TZVPD single points in PySCF, in three functionals in SMD water, 4 runs (54 to 61 atoms): 693 to 1,494 s each on 32 vCPUs (AMD EPYC).", "relaxation of the likeliest forms by B3LYP-D4 in C-PCM water, in PySCF, 2 runs (28 to 31 atoms): 1,030 to 1,120 s each on 16 vCPUs (AMD EPYC).", "def2-TZVPD single points in PySCF, in four functionals in SMD water, and in ωB97M-V also in C-PCM and a vacuum, 4 runs (22 to 25 atoms): 743 to 1,155 s each on 8 vCPUs (AMD EPYC).", "relaxation with outer waters by B3LYP-D4 in C-PCM water, in PySCF, 2 runs (61 atoms): 843 to 1,192 s each on 32 vCPUs (AMD EPYC)."]}